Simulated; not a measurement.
{"material": "Mo₀.₂₅W₀.₇₅Te₂ on WTeS", "family": "stacked monolayers of transition-metal dichalcogenides", "design": {"first": "WTeS", "second": "Mo0.25W0.75Te2"}, "what": "The band offsets of one monolayer on another. The barrier for an electron is the second sheet's conduction edge less the first's, and for a hole the first's valence edge less the second's. Where a sheet's two faces are of different elements, the one named last faces the other sheet. A polar sheet's free structure may be given either way up. No sheet's stability was tested. Structures are Cartesian, in Å.", "method": "Each free sheet is relaxed in r²SCAN+rVV10 within its structure type, after a rough relaxation in PBEsol. Its band edges against the vacuum are HSE06's, with r²SCAN's shift by spin–orbit coupling. A slightly strained common cell, relaxed in r²SCAN+rVV10, adds the dipole that joining makes. It stands for a twisted or incommensurate stack, on which the spacing and binding depend. The sheets' mixing of states and screening of each other are left out, as are excitons, and an alloy is one ordered cell. All is in VASP, without spin polarisation.", "check_against_measurements": {"summary": "Five measured barriers for electrons, all between dichalcogenides of Mo, W or Pt, were missed by 0.07 eV on average, and the difference between two that share a sheet by 0.13 eV, against 0.29 for predicting no change. Three are differences of excitons' energies that neglect their binding, so are probably too small (Baranowski 2017, Catanzaro 2023, Zhao 2024), one is converted from a valence offset (Li 2021, with Goryca 2019's gaps), and the only one from tunnelling spectra was missed by 0.26 eV (Zhang 2025). No polar sheet, no sheet of Zr, Hf or Pd, and no gap or binding energy was checked.", "properties": {"barrier for electrons": {"bar": "missed, with only five measured junctions and four independent changes, where it asks for six of each (their error in a change was 0.13 eV, against 0.29 for predicting none)", "least_change_taken_as_resolved": "0.3 eV"}}, "failed": {"barrier for holes": "an error in a change of 1.12 eV, against a bar of 0.35 and 1.07 for predicting no change, mostly through three doubtful measurements among nine"}}, "warnings": ["The telluride alloy is in its prismatic form. Grown crystals with over about 8% of W are distorted semimetals instead (Rhodes et al., arXiv:1610.02480)."], "first": {"name": "WTeS", "formula": "WTeS", "structure_type": "trigonal prisms, like MoS₂", "edges_against_the_facing_vacuum_eV": {"r2SCAN": {"valence": -5.868, "conduction": -4.512}, "HSE06": {"valence": -6.12, "conduction": -4.383}, "HSE06_with_spin_orbit_shift": {"valence": -6.078, "conduction": -4.428}}, "edges_in_this_cell's_zone": ["0.06 Å⁻¹ from Γ", "K"], "gap_eV": 1.649, "least_direct_gap_eV": 1.746, "vacuum_rise_from_far_to_facing_side_eV": 1.481, "before_relaxing": {"symbols": ["S", "W", "Te"], "cell": [[3.1702, 0.0, 0.0], [-1.5851, 2.745474, 0.0], [0.0, 0.0, 17.635568]], "positions": [[0.0, 1.830316, 7.0], [0.0, 0.0, 8.583144], [0.0, 1.830316, 10.635568]]}, "relaxed": {"symbols": ["S", "W", "Te"], "cell": [[3.349885, 0.0, 0.0], [-1.674943, 2.901086, 0.0], [0.0, 0.0, 17.371237]], "positions": [[-0.0, 1.934057, 7.0], [-0.0, 0.0, 8.476005], [-0.0, 1.934057, 10.371237]]}}, "second": {"name": "Mo0.25W0.75Te2", "formula": "MoW3Te8", "structure_type": "trigonal prisms, with the metals ordered in a 2×2 cell", "edges_against_the_facing_vacuum_eV": {"r2SCAN": {"valence": -4.885, "conduction": -3.723}, "HSE06": {"valence": -5.062, "conduction": -3.582}, "HSE06_with_spin_orbit_shift": {"valence": -4.825, "conduction": -3.601}}, "edges_in_this_cell's_zone": ["K", "K"], "gap_eV": 1.223, "least_direct_gap_eV": 1.223, "vacuum_rise_from_far_to_facing_side_eV": -0.0, "before_relaxing": {"symbols": ["Te", "Mo", "Te", "Te", "W", "Te", "Te", "W", "Te", "Te", "W", "Te"], "cell": [[7.1788, 0.0, 0.0], [-3.5894, 6.217023, 0.0], [0.0, 0.0, 17.58497]], "positions": [[0.0, 2.072341, 7.0], [0.0, 0.0, 8.792485], [0.0, 2.072341, 10.58497], [-1.7947, 5.180853, 7.0], [-1.7947, 3.108512, 8.792485], [-1.7947, 5.180853, 10.58497], [3.5894, 2.072341, 7.0], [3.5894, 0.0, 8.792485], [3.5894, 2.072341, 10.58497], [1.7947, 5.180853, 7.0], [1.7947, 3.108512, 8.792485], [1.7947, 5.180853, 10.58497]]}, "relaxed": {"symbols": ["Te", "Mo", "Te", "Te", "W", "Te", "Te", "W", "Te", "Te", "W", "Te"], "cell": [[7.085691, 0.0, 0.0], [-3.542846, 6.136389, 0.0], [0.0, 0.0, 17.596653]], "positions": [[-0.0, 2.044153, 7.0], [-0.0, 0.0, 8.798326], [-0.0, 2.044153, 10.596653], [-1.772557, 5.114312, 7.0], [-1.767593, 3.070406, 8.798326], [-1.772557, 5.114312, 10.596653], [3.542846, 2.045463, 7.002985], [-0.0, 6.131966, 8.798326], [3.542846, 2.045463, 10.593668], [1.772557, 5.114312, 7.0], [1.767593, 3.070406, 8.798326], [1.772557, 5.114312, 10.596653]]}}, "alignment": "type II, with electrons in WTeS and holes in Mo₀.₂₅W₀.₇₅Te₂, 0.53 eV apart", "barriers_from_first_into_second_eV": {"electron": 0.692, "hole": -1.119}, "stack": {"principal_strains": [[0.0081, 0.0081], [-0.0079, -0.0079]], "spacing_A": 3.607, "rigid_binding_meV_per_A2": 17.83, "rise_of_second_sheet_by_the_dipole_eV": -0.135, "before_relaxing": {"symbols": ["S", "W", "Te", "S", "W", "Te", "S", "W", "Te", "S", "W", "Te", "S", "W", "Te", "S", "W", "Te", "S", "W", "Te", "S", "W", "Te", "S", "W", "Te", "S", "W", "Te", "S", "W", "Te", "S", "W", "Te", "S", "W", "Te", "Te", "Mo", "Te", "Te", "W", "Te", "Te", "W", "Te", "Te", "W", "Te", "Te", "Mo", "Te", "Te", "W", "Te", "Te", "W", "Te", "Te", "W", "Te", "Te", "Mo", "Te", "Te", "W", "Te", "Te", "W", "Te", "Te", "W", "Te"], "cell": [[12.175869, 0.0, 0.0], [-6.087935, 10.544612, 0.0], [0.0, 0.0, 24.45989]], "positions": [[-1.404909, 8.381614, 10.371237], [-2.809817, 9.733488, 8.895232], [-1.404909, 8.381614, 7.0], [1.87321, 7.57049, 10.371237], [0.468302, 8.922364, 8.895232], [1.87321, 7.57049, 7.0], [5.151328, 6.759367, 10.371237], [3.746421, 8.11124, 8.895232], [5.151328, 6.759367, 7.0], [8.429447, 5.948243, 10.371237], [7.02454, 7.300116, 8.895232], [8.429447, 5.948243, 7.0], [-0.468303, 5.137119, 10.371237], [-1.873211, 6.488992, 8.895232], [-0.468303, 5.137119, 7.0], [2.809815, 4.325995, 10.371237], [1.404908, 5.677868, 8.895232], [2.809815, 4.325995, 7.0], [6.087934, 3.514871, 10.371237], [4.683026, 4.866744, 8.895232], [6.087934, 3.514871, 7.0], [9.366053, 2.703747, 10.371237], [7.961145, 4.05562, 8.895232], [9.366053, 2.703747, 7.0], [0.468302, 1.892623, 10.371237], [-0.936606, 3.244496, 8.895232], [0.468302, 1.892623, 7.0], [3.746421, 1.081499, 10.371237], [2.341513, 2.433372, 8.895232], [3.746421, 1.081499, 7.0], [7.024539, 0.270375, 10.371237], [5.619632, 1.622248, 8.895232], [7.024539, 0.270375, 7.0], [4.214723, 10.003862, 10.371237], [8.897751, 0.811124, 8.895232], [4.214723, 10.003862, 7.0], [-4.683028, 9.192738, 10.371237], [0.0, 0.0, 8.895232], [-4.683028, 9.192738, 7.0], [5.383928, 1.928561, 17.45989], [6.397934, 3.684871, 15.661564], [5.383928, 1.928561, 13.863237], [-0.704007, 8.956052, 17.45989], [6.393547, 0.17, 15.661564], [-0.704007, 8.956052, 13.863237], [2.339311, 3.684871, 17.456905], [-2.731774, 8.960977, 15.661564], [2.339311, 3.684871, 13.866222], [2.338012, 0.170001, 17.45989], [3.35616, 1.923636, 15.661564], [2.338012, 0.170001, 13.863237], [-0.704006, 5.443431, 17.45989], [0.31, 7.199741, 15.661564], [-0.704006, 5.443431, 13.863237], [-0.704006, 1.926311, 17.45989], [0.305612, 3.68487, 15.661564], [-0.704006, 1.926311, 13.863237], [-3.748624, 7.199742, 17.456905], [9.444095, 1.931236, 15.661564], [-3.748624, 7.199742, 13.866222], [8.425946, 3.684871, 17.45989], [-2.731774, 5.438506, 15.661564], [8.425946, 3.684871, 13.863237], [5.383928, 8.958302, 17.45989], [0.31, 0.17, 15.661564], [5.383928, 8.958302, 13.863237], [5.383928, 5.441181, 17.45989], [6.393546, 7.199741, 15.661564], [5.383928, 5.441181, 13.863237], [8.427246, 0.17, 17.456905], [3.356161, 5.446106, 15.661564], [8.427246, 0.17, 13.866222], [2.338012, 7.199742, 17.45989], [3.35616, 8.953377, 15.661564], [2.338012, 7.199742, 13.863237]]}, "relaxed": {"symbols": ["S", "W", "Te", "S", "W", "Te", "S", "W", "Te", "S", "W", "Te", "S", "W", "Te", "S", "W", "Te", "S", "W", "Te", "S", "W", "Te", "S", "W", "Te", "S", "W", "Te", "S", "W", "Te", "S", "W", "Te", "S", "W", "Te", "Te", "Mo", "Te", "Te", "W", "Te", "Te", "W", "Te", "Te", "W", "Te", "Te", "Mo", "Te", "Te", "W", "Te", "Te", "W", "Te", "Te", "W", "Te", "Te", "Mo", "Te", "Te", "W", "Te", "Te", "W", "Te", "Te", "W", "Te"], "cell": [[12.175869, 0.0, 0.0], [-6.087935, 10.544612, 0.0], [0.0, 0.0, 24.578104]], "positions": [[-1.407052, 8.378382, 10.348505], [-2.810103, 9.733713, 8.885977], [-1.40475, 8.381566, 7.000553], [1.868613, 7.572823, 10.345117], [0.466858, 8.923253, 8.883882], [1.87324, 7.57026, 7.000207], [5.149858, 6.76156, 10.353493], [3.74602, 8.111574, 8.885353], [5.151321, 6.759527, 7.001272], [8.431052, 5.944611, 10.352891], [7.025161, 7.299678, 8.886577], [8.429466, 5.94826, 7.000961], [-0.466251, 5.135967, 10.34318], [-1.873823, 6.488198, 8.883832], [-0.46819, 5.137254, 7.0], [2.81208, 4.330114, 10.348009], [1.405558, 5.678152, 8.88291], [2.809892, 4.325983, 7.000476], [6.089709, 3.515615, 10.356439], [4.684212, 4.867634, 8.885019], [6.087928, 3.514969, 7.001313], [9.367938, 2.702104, 10.354191], [7.961795, 4.054915, 8.885329], [9.366405, 2.703791, 7.001187], [0.471888, 1.893752, 10.351578], [-0.936274, 3.243606, 8.884486], [0.468189, 1.892671, 7.00107], [3.748293, 1.082428, 10.355263], [2.342625, 2.434119, 8.885279], [3.746183, 1.081377, 7.001367], [7.021331, 0.269795, 10.354828], [5.619501, 1.622623, 8.885456], [7.024576, 0.27044, 7.001002], [4.212157, 10.004814, 10.354544], [8.896643, 0.810611, 8.88569], [4.214896, 10.003644, 7.001348], [-4.682437, 9.191474, 10.355326], [5.5e-05, -0.000383, 8.886793], [-4.682954, 9.192827, 7.001504], [5.384289, 1.929459, 17.577677], [6.397504, 3.684419, 15.769887], [5.385521, 1.928821, 13.954823], [-0.703676, 8.954943, 17.577815], [6.394366, 0.170643, 15.769558], [-0.699825, 8.95844, 13.960371], [2.339129, 3.6847, 17.574373], [-2.731665, 8.961871, 15.768274], [2.337164, 3.681482, 13.964634], [2.337096, 0.169963, 17.57757], [3.356646, 1.921624, 15.768404], [2.336867, 0.170752, 13.955606], [-0.703339, 5.444346, 17.578104], [0.310648, 7.200418, 15.771146], [-0.705806, 5.446739, 13.964982], [-0.703503, 1.925344, 17.577555], [0.304224, 3.684327, 15.769167], [-0.707818, 1.925818, 13.95827], [-3.748838, 7.199832, 17.574269], [9.443268, 1.932411, 15.768529], [-3.748128, 7.202092, 13.960949], [8.424791, 3.684792, 17.577762], [-2.733583, 5.438995, 15.769906], [8.422163, 3.686471, 13.95633], [5.384488, 8.959238, 17.577386], [0.309895, 0.169807, 15.7684], [5.385073, 8.957761, 13.955911], [5.384502, 5.44036, 17.577819], [6.392566, 7.199549, 15.76751], [5.384934, 5.436564, 13.956597], [8.427533, 0.170005, 17.574539], [3.356887, 5.445092, 15.770354], [8.42846, 0.170749, 13.959383], [2.336887, 7.199783, 17.577975], [3.357327, 8.953725, 15.768544], [2.340013, 7.196914, 13.963539]]}}, "run_times": ["r²SCAN+rVV10 relaxation of a free sheet in VASP, on 10×10 k-points (3 atoms): 247 s on 16 vCPUs (Intel Xeon).", "r²SCAN and HSE06 bands of a free sheet in VASP, on 18×18 k-points (3 atoms): 421 s on 16 vCPUs (AMD EPYC).", "r²SCAN bands of a free sheet with spin–orbit coupling in VASP, on 36×36 k-points (3 atoms): 406 s on 16 vCPUs (Intel Xeon).", "r²SCAN+rVV10 relaxation of a free sheet in VASP, on 5×5 k-points (12 atoms): 1,601 s on 16 vCPUs (AMD EPYC).", "r²SCAN and HSE06 bands of a free sheet in VASP, on 6×6 k-points (12 atoms): 385 s on 60 vCPUs (Intel Xeon).", "r²SCAN bands of a free sheet with spin–orbit coupling in VASP, on 6×6 k-points (12 atoms): 180 s on 60 vCPUs (Intel Xeon).", "r²SCAN+rVV10 search for the stack's spacing in VASP, on 2×2 k-points (75 atoms): 3,189 s on 60 vCPUs (Intel Xeon).", "r²SCAN+rVV10 relaxation of the stack in VASP, on 2×2 k-points (75 atoms): 2,356 s on 60 vCPUs (Intel Xeon).", "r²SCAN+rVV10 energy and dipole of the stack in VASP, on 2×2 k-points (75 atoms): 1,345 s on 60 vCPUs (Intel Xeon).", "r²SCAN+rVV10 energy and dipole of the stack's lower sheet in VASP, on 2×2 k-points (39 atoms): 287 s on 60 vCPUs (Intel Xeon).", "r²SCAN+rVV10 energy and dipole of the stack's upper sheet in VASP, on 2×2 k-points (36 atoms): 659 s on 60 vCPUs (Intel Xeon)."]}